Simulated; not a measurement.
{"material": "amorphous LaTaO₄ on monolayer MoSe₂", "family": "amorphous insulators on monolayer channels", "design": {"channel": "MoSe2", "host": "La", "guest": "Ta", "share": 0.5, "nitrogen": 0}, "what": "one cell of amorphous LaTaO₄", "formula": "La16Ta16O64", "method": "Quenched from the melt with the learned potential PET-MAD, which also gave the vibrations, and relaxed with its cell in r²SCAN (our DFT code). The gap with vibrations is from one snapshot, so its difference from the gap at rest is noisy. A gap is at Γ. It passes over one filled level for every 20 anions, and up to as many empty ones that are spread over fewer than ten atoms. The optical permittivity is from r²SCAN in VASP.", "check_against_measurements": {"summary": "This method failed its check, against 20 barriers for holes by photoemission on MoS₂ and WS₂ of one or more layers. A change of insulator was 1.31 eV off (root mean square), where 0.5 was allowed and predicting no change gives 1.28. The values were 1.0 eV off, and the worst, one each of TiO₂ and ZnO, 2.5 eV. Three changes of channel on silica were 0.95 eV off, against 0.57. Six conduction edges by internal photoemission were from 0.4 eV too low to 1.4 eV too high. These figures are from before hydrogen was tethered to the anions in the melt. The channel's gap, which the barrier for electrons subtracts, is unchecked, as are the density, the permittivity and the bonds.", "properties": {}}, "caveats": ["By our own rule, a cell is partly crystallised if its cations' strongest Bragg peak is over half a perfect crystal's. Glassy ones have 0.15 to 0.4 of it, and some lie between.", "The hybrid's gaps of these glasses can miss those of real films by about 2 eV either way. Silica's is 9.9 eV against a measured 8.9 (Afanas'ev and Stesmans, 2000)."], "quench_ps": 14.1, "partly_crystallised": false, "density_g_cm3": 6.98, "optical_permittivity_zz": 4.107, "gap_ev": {"r2scan": 4.026, "hse06": 5.091, "dielectric_dependent_pbe0": 5.796, "dielectric_dependent_pbe0_with_vibrations": 5.591}, "cations": {"La": {"anions_around": 7.188, "median_bond_angstrom": 2.508}, "Ta": {"anions_around": 5.438, "median_bond_angstrom": 1.939}}, "largest_force_left_ev_angstrom": 0.147, "structure_from_learned_potential": {"lattice_angstrom": [[11.517, 0.0, 0.0], [0.0, 11.517, 0.0], [0.0, 0.0, 11.517]], "sites_fractional": [["Ta", 0.6865, 0.8744, 0.036], ["La", 0.8889, 0.8189, 0.8314], ["O", 0.943, 0.4422, 0.8108], ["La", 0.1068, 0.0604, 0.2765], ["O", 0.1167, 0.1738, 0.882], ["O", 0.0498, 0.7503, 0.9251], ["O", 0.3305, 0.3161, 0.7293], ["La", 0.6581, 0.094, 0.8179], ["O", 0.6256, 0.8204, 0.1749], ["Ta", 0.1247, 0.2888, 0.5032], ["O", 0.7741, 0.6321, 0.842], ["O", 0.5104, 0.2655, 0.026], ["La", 0.5462, 0.6202, 0.8307], ["O", 0.2237, 0.9023, 0.5632], ["O", 0.0906, 0.5532, 0.1885], ["O", 0.8613, 0.0834, 0.4649], ["O", 0.66, 0.453, 0.1816], ["O", 0.1083, 0.2194, 0.6482], ["O", 0.374, 0.7264, 0.8303], ["O", 0.061, 0.2739, 0.3443], ["La", 0.1882, 0.0557, 0.7411], ["O", 0.3883, 0.1139, 0.8663], ["Ta", 0.0592, 0.8214, 0.5817], ["O", 0.0078, 0.9127, 0.4459], ["Ta", 0.418, 0.28, 0.8635], ["O", 0.401, 0.1065, 0.5696], ["Ta", 0.2895, 0.8292, 0.1765], ["O", 0.8204, 0.1491, 0.7204], ["O", 0.7712, 0.5331, 0.58], ["O", 0.6067, 0.811, 0.9125], ["La", 0.4764, 0.2987, 0.5746], ["Ta", 0.6244, 0.5746, 0.5383], ["Ta", 0.5689, 0.4265, 0.0494], ["Ta", 0.3583, 0.3887, 0.3169], ["O", 0.6812, 0.1781, 0.2153], ["O", 0.4678, 0.2682, 0.3321], ["O", 0.261, 0.1457, 0.1377], ["Ta", 0.2005, 0.7284, 0.8526], ["O", 0.5903, 0.9561, 0.6862], ["O", 0.8627, 0.7653, 0.3248], ["O", 0.9274, 0.4775, 0.3345], ["La", 0.9597, 0.5514, 0.5207], ["La", 0.4229, 0.9152, 0.9035], ["Ta", 0.3162, 0.0077, 0.4773], ["O", 0.5527, 0.2601, 0.7657], ["O", 0.5746, 0.7081, 0.4437], ["O", 0.9258, 0.7398, 0.6199], ["La", 0.5598, 0.6364, 0.2467], ["O", 0.1857, 0.1114, 0.4629], ["O", 0.7968, 0.988, 0.9329], ["O", 0.9024, 0.5514, 0.0466], ["O", 0.4629, 0.4447, 0.9063], ["O", 0.8905, 0.3162, 0.1783], ["Ta", 0.0255, 0.3993, 0.2283], ["Ta", 0.157, 0.2162, 0.0336], ["O", 0.935, 0.3181, 0.5297], ["O", 0.685, 0.2546, 0.5247], ["O", 0.7091, 0.9078, 0.4631], ["O", 0.7062, 0.4027, 0.9482], ["O", 0.1253, 0.439, 0.5731], ["O", 0.3198, 0.9807, 0.3157], ["La", 0.1339, 0.3838, 0.7853], ["Ta", 0.8353, 0.5028, 0.9133], ["Ta", 0.5903, 0.8536, 0.5605], ["Ta", 0.83, 0.1998, 0.5685], ["O", 0.6202, 0.7221, 0.6539], ["O", 0.4361, 0.8745, 0.5086], ["O", 0.2748, 0.3228, 0.9582], ["O", 0.1981, 0.5613, 0.8767], ["O", 0.2641, 0.7265, 0.0525], ["O", 0.1609, 0.7238, 0.6948], ["O", 0.5588, 0.5935, 0.0371], ["O", 0.3789, 0.525, 0.4011], ["O", 0.5151, 0.5071, 0.6369], ["O", 0.0319, 0.1324, 0.1059], ["La", 0.9787, 0.7156, 0.1462], ["La", 0.7384, 0.3385, 0.323], ["La", 0.3109, 0.6896, 0.4913], ["O", 0.3586, 0.732, 0.2862], ["O", 0.6018, 0.0241, 0.0258], ["O", 0.8295, 0.7932, 0.0342], ["O", 0.8815, 0.9937, 0.2409], ["O", 0.2835, 0.3196, 0.4613], ["O", 0.4294, 0.4535, 0.1723], ["O", 0.2288, 0.899, 0.8648], ["La", 0.4847, 0.1185, 0.1723], ["La", 0.8277, 0.1383, 0.0943], ["O", 0.1172, 0.6971, 0.4743], ["La", 0.2523, 0.5098, 0.0649], ["O", 0.3903, 0.9305, 0.101], ["Ta", 0.856, 0.9152, 0.3788], ["O", 0.0295, 0.9295, 0.7055], ["O", 0.611, 0.4833, 0.4053], ["O", 0.082, 0.3618, 0.0602], ["O", 0.1333, 0.8672, 0.2036], ["O", 0.2172, 0.3803, 0.2378]]}, "structure_after_r2scan": {"lattice_angstrom": [[11.311, -0.204, 0.409], [-0.204, 11.252, -0.006], [0.409, -0.006, 11.499]], "sites_fractional": [["Ta", 0.6881, 0.9071, 0.0233], ["La", 0.8455, 0.8174, 0.799], ["O", 0.9416, 0.4397, 0.7869], ["La", 0.0831, 0.033, 0.3385], ["O", 0.0788, 0.2132, 0.9439], ["O", 0.0346, 0.8017, 0.8963], ["O", 0.3455, 0.3201, 0.7258], ["La", 0.6967, 0.1804, 0.8742], ["O", 0.6103, 0.8906, 0.1703], ["Ta", 0.1506, 0.2714, 0.5283], ["O", 0.7582, 0.6235, 0.8445], ["O", 0.5205, 0.2663, 0.0106], ["La", 0.5398, 0.6396, 0.8167], ["O", 0.1714, 0.8878, 0.4812], ["O", 0.0636, 0.5675, 0.1997], ["O", 0.8892, 0.0697, 0.4376], ["O", 0.6646, 0.4715, 0.1602], ["O", 0.1312, 0.2012, 0.6799], ["O", 0.3691, 0.7473, 0.8417], ["O", 0.0866, 0.2596, 0.3787], ["La", 0.0843, 0.0443, 0.81], ["O", 0.3197, 0.1499, 0.9368], ["Ta", 0.0496, 0.7864, 0.5702], ["O", 0.945, 0.8431, 0.443], ["Ta", 0.4175, 0.2874, 0.8634], ["O", 0.4688, 0.0517, 0.5036], ["Ta", 0.2825, 0.8397, 0.1635], ["O", 0.8029, 0.1058, 0.7045], ["O", 0.717, 0.5172, 0.6195], ["O", 0.6171, 0.8274, 0.9023], ["La", 0.4865, 0.2523, 0.5641], ["Ta", 0.6087, 0.59, 0.5303], ["Ta", 0.5661, 0.4354, 0.0405], ["Ta", 0.3735, 0.3672, 0.302], ["O", 0.7093, 0.1749, 0.1741], ["O", 0.5071, 0.2746, 0.3349], ["O", 0.3197, 0.2278, 0.1916], ["Ta", 0.1941, 0.7488, 0.8433], ["O", 0.5614, 0.9473, 0.6953], ["O", 0.7868, 0.75, 0.2842], ["O", 0.9219, 0.4506, 0.3846], ["La", 0.9254, 0.5047, 0.5779], ["La", 0.4316, 0.9588, 0.8665], ["Ta", 0.3241, 0.9722, 0.4646], ["O", 0.5237, 0.1844, 0.7721], ["O", 0.5568, 0.7282, 0.4363], ["O", 0.9149, 0.7011, 0.6466], ["La", 0.5792, 0.6603, 0.2427], ["O", 0.2283, 0.1106, 0.4845], ["O", 0.8177, 0.0236, 0.9512], ["O", 0.9287, 0.5634, 0.0158], ["O", 0.52, 0.4312, 0.8654], ["O", 0.9232, 0.3206, 0.2008], ["Ta", 0.0447, 0.4167, 0.2721], ["Ta", 0.2098, 0.2207, 0.0625], ["O", 0.9549, 0.2802, 0.571], ["O", 0.7029, 0.2497, 0.5109], ["O", 0.6836, 0.938, 0.4532], ["O", 0.7319, 0.3801, 0.9553], ["O", 0.1436, 0.43, 0.5933], ["O", 0.3423, 0.9559, 0.3039], ["La", 0.1442, 0.3844, 0.8082], ["Ta", 0.8414, 0.5036, 0.904], ["Ta", 0.5568, 0.8713, 0.5561], ["Ta", 0.8334, 0.1687, 0.557], ["O", 0.6296, 0.7389, 0.6336], ["O", 0.3864, 0.839, 0.5459], ["O", 0.2867, 0.3678, 0.9554], ["O", 0.1818, 0.5811, 0.8817], ["O", 0.2093, 0.7555, 0.0387], ["O", 0.1665, 0.7308, 0.6818], ["O", 0.535, 0.5983, 0.0197], ["O", 0.4322, 0.5146, 0.3565], ["O", 0.4656, 0.5286, 0.5995], ["O", 0.1114, 0.1041, 0.1426], ["La", 0.9805, 0.7439, 0.1139], ["La", 0.7345, 0.3464, 0.3044], ["La", 0.2811, 0.5759, 0.4939], ["O", 0.3587, 0.7067, 0.2115], ["O", 0.5874, 0.0443, 0.9854], ["O", 0.8107, 0.7981, 0.0242], ["O", 0.8992, 0.9672, 0.2284], ["O", 0.3142, 0.327, 0.4727], ["O", 0.4236, 0.4353, 0.1466], ["O", 0.2339, 0.9265, 0.8223], ["La", 0.5083, 0.1044, 0.1751], ["La", 0.9031, 0.1425, 0.1054], ["O", 0.0875, 0.6431, 0.4864], ["La", 0.2542, 0.5469, 0.0821], ["O", 0.3722, 0.9511, 0.0741], ["Ta", 0.8205, 0.8886, 0.3585], ["O", 0.9994, 0.9178, 0.6766], ["O", 0.6638, 0.5243, 0.3882], ["O", 0.1397, 0.3596, 0.1243], ["O", 0.128, 0.8612, 0.2306], ["O", 0.2164, 0.4494, 0.3138]]}, "run_times": ["r²SCAN and HSE06 on the channel in our DFT code, 2 runs (3 to 12 atoms): 10 to 58 s each on 16 vCPUs (AMD EPYC).", "melt, quench and vibrations of the glass with PET-MAD, 6 runs (96 atoms): 707 to 2,110 s each on 4 vCPUs (AMD EPYC, Intel Xeon).", "r²SCAN relaxation of the glass in our DFT code, 6 runs (96 atoms): 249 to 568 s each on 16 vCPUs (AMD EPYC).", "levels of the glass in our DFT code, once with HSE06 and twice with dielectric-dependent PBE0, 6 runs (96 atoms): 239 to 573 s each on 16 vCPUs (AMD EPYC, Intel Xeon).", "melt and quench of the film with PET-MAD, 16 runs (126 atoms): 955 to 2,095 s each on 4 vCPUs (AMD EPYC, Intel Xeon).", "relaxation of the sheet on the film with PET-MAD and D3, 16 runs (162 atoms): 455 to 770 s each on 4 vCPUs (AMD EPYC).", "r²SCAN+rVV10 relaxation of the stack in our DFT code, 15 runs (162 atoms): 79 to 463 s each on 16 vCPUs (AMD EPYC, Intel Xeon).", "r²SCAN+rVV10 relaxation of the stack in our DFT code, with no result as it stopped with an error, 2 runs: 568 to 605 s each on 16 vCPUs (AMD EPYC)."]}